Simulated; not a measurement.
{"formula": "SrYSi3", "space_group": "Cmcm", "property": "plasma frequency and Fermi velocity", "method": {"name": "r²SCAN", "program": "The DFT code and BoltzTraP2 26.3.1", "known_error": "In our tests on 28 metals, its plasma frequencies missed the measured ones by 13% in the median and were mostly too high, most of all in the magnets Fe and FeSn, at 1.7 and 2.6 times the measured."}, "notes": ["BoltzTraP2 interpolated the bands from 2825 irreducible k-points. The sums over the Fermi surface are at 300 K, without spin–orbit coupling. The plasma frequency is Drude's, unscreened. All electrons are taken to have one mean free path λ, which isn't calculated. Correlations that make electrons heavier are left out."], "structure": {"cell": {"a": 4.526, "b": 24.854, "c": 3.93}, "sites": [["Sr", "4c", 0, 0.0729, 0.25], ["Y", "4c", 0, 0.7964, 0.25], ["Si", "4c", 0, 0.3774, 0.25], ["Si", "4c", 0, 0.4746, 0.25], ["Si", "4c", 0, 0.6796, 0.25]], "relaxed_in": "r²SCAN", "starting_structure": "a calculated one from the Alexandria database"}, "values": {"plasma_frequency_eV": 3.29, "rms_fermi_velocity_1e5_m_per_s": 4.36, "resistivity_times_mean_free_path_1e-16_ohm_m2": 21.2, "lowest_plasma_frequency_eV": 2.25, "highest_plasma_frequency_eV": 4.64, "resistivity_times_mean_free_path_along_best_axis_1e-16_ohm_m2": 11.3, "resistivity_times_mean_free_path_along_worst_axis_1e-16_ohm_m2": 40.1}, "ground_state": {"method": "r²SCAN", "program": "dft", "energy_above_hull_meV_per_atom": 35, "magnetic_order": "none"}, "notes_on_the_results": {"notes": ["The plasma frequency is 4.64 eV along c, 2.45 along b and 2.25 along a, with a root mean square of 3.29. On their own k-mesh, these sums have 0.48 states per eV and atom at the Fermi level.", "The resistivity times λ is 11.3 × 10⁻¹⁶ Ω m² along c, 35.4 along b and 40.1 along a, with a harmonic mean of 21.2."]}, "run_times": {"this_property": ["r²SCAN single point with band energies, 10 runs (10 atoms, 200 k-points): from 7 s (bands at 77 k-points) to 28 s (bands at 1,412 k-points) on 16 vCPUs (AMD EPYC), summing to 2.4 min.", "BoltzTraP2, band interpolation and Boltzmann transport, 5 runs (10 atoms, 6 bands): from 3 s (77 irreducible k-points) to 63 s (2,825 irreducible k-points) on 4 vCPUs (AMD EPYC), summing to 84 s.", "Together these used 44 vCPU-minutes."]}}